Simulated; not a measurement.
{"material": "ZrO2 with In on 6.25% of the cation sites and Ta on 6.25% of the cation sites, stress-free", "wanted": "its permittivity, stiffness and piezoelectric constants", "series": ["Fluorite oxides with 2 In on cation sites and 2 Ta on cation sites, in a cell of 32 formula units, stress-free: the host changes", "ZrO2 with 2 X on cation sites and 2 Ta on cation sites, in a cell of 32 formula units, stress-free: the element X changes", "ZrO2 with n In on cation sites and n Ta on cation sites, in a cell of 32 formula units, stress-free: the number n changes"], "method": "Plane-wave PAW DFT in our DFT code, at 0 K, in a neutral periodic cell of 32 formula units, Zr28In2Ta2O64, with a smooth cutoff centred at 570 eV (510 in HSE06). Structures were searched with the learned potential PET-MAD, and relaxed on the forces of r²SCAN+rVV10. The cations are in one fixed quasi-random arrangement. The search for the tetragonal phase leans against forms in which Hf and Zr lose their eighth bond, so such a form can lie lower. The cell's edges are relaxed and its angles held, but for the monoclinic one. Values in r²SCAN, PBEsol, LDA and HSE06 are each relaxed again in that functional, on its own lattice. Gaps are between the last filled and the first empty level on four k-points that include Γ, after a search for lower electronic states. Optical permittivities and Born charges are by perturbation theory, on k-points that our DFT code refines. The ions' harmonic response, the stiffness and the Berry phases are by finite differences on the k-point (¼, ¼, ¼), and in HSE06 on those four points.", "definitions": "Permittivities are relative and at fixed strain, stiffnesses are at fixed field, and piezoelectric constants are the proper ones. All are those of one domain, with no part from moving walls, hopping defects or a change of phase. Axes 1, 2 and 3 are x, y and z, which lie along or near each cell's a, b and c. In the polar phase a is the long axis, and c points along the polarisation as counted from the fluorite structure. The tetragonal phase has a cell like the fluorite's, and its fourfold axis is that of its largest shift, which is usually a. d33f is along c, with the plane across it clamped. A mean is a third of the trace. The effective polar frequency is that at which one vibration with all the Born charges' strength would give the ions' part of the permittivity. The shifts are means along axis 3, for a field or a strain along it, and linearity is tested only there. Coordinations are Hoppe's effective ones.", "known_errors": ["Mean errors of r²SCAN+rVV10 against measurements at room temperature, with marks that were set beforehand: monoclinic and polar fluorites' static permittivity, 17% on 4 values (mark 25%); bulk yttria-stabilised zirconia's static permittivity, 21% on 4 values (mark 20%) and 44% on 1 change with doping, which misses; doped tetragonal and cubic films' static permittivity, 41% on 6 values (mark 25%), which misses; yttria-stabilised zirconia's optical permittivity, 9% on 1 value (mark 10%).", "For HfO2 and its alloys alone, the sizes were off by these amounts: static permittivity −31 to +145% (8 values).", "For ZrO2 and its alloys alone, the sizes were off by these amounts: static permittivity −11 to +27% (6 values); optical permittivity +9% (1 value).", "Laboratories differ by up to about half on these permittivities. Stiffnesses, piezoelectric constants, strained films and uncompensated vacancies weren't checked against measurements.", "Against denser k-meshes, in one or two doped cells, the semilocal permittivities, stiffnesses and e33 moved by 0.2% at most, and the shears' e by under 2%, but the one k-point splits tetragonal HfO2's two equal principal values by up to 6%.", "In 16 polar cells VASP, along our DFT code's patterns of shifts, differed on average by 2.9% in the ions' part of ε33, 3.7% in e33 and 0.6% in C33.", "In 3 doped hafnias, the standard deviation between two or three quasi-random arrangements was 0 to 2% in the monoclinic phase's mean static permittivity, 1 to 5% in the polar one's, 18 to 39% in the tetragonal one's and 7 to 43% in e33.", "In 5 doped zirconias, the standard deviation between two or three quasi-random arrangements was 0 to 1% in the monoclinic phase's mean static permittivity, 1 to 10% in the polar one's, 2 to 7% in the tetragonal one's and 3 to 32% in e33."], "phases": {"polar orthorhombic (Pca2₁)": {"mean_static_permittivity": {"r²SCAN+rVV10": 25.0, "r²SCAN": 25.9, "PBEsol": 26.4, "LDA": 24.5, "HSE06": 24.9}, "static_permittivity_11_22_33": {"r²SCAN+rVV10": [21.4, 26.9, 26.7], "r²SCAN": [21.8, 28.2, 27.7], "PBEsol": [22.7, 29.0, 27.5], "LDA": [21.3, 26.8, 25.5], "HSE06": [20.9, 27.2, 26.7]}, "mean_optical_permittivity": {"r²SCAN+rVV10": 5.07, "r²SCAN": 5.04, "PBEsol": 5.54, "LDA": 5.52, "HSE06": 4.69}, "e33_C_per_m2": {"r²SCAN+rVV10": -1.69, "r²SCAN": -1.56, "PBEsol": -1.59, "LDA": -1.77, "HSE06": -1.51}, "e31_C_per_m2": {"r²SCAN+rVV10": -1.99, "r²SCAN": -2.34, "PBEsol": -1.9, "LDA": -1.48, "HSE06": -2.47}, "e32_C_per_m2": {"r²SCAN+rVV10": -1.86, "r²SCAN": -1.89, "PBEsol": -1.76, "LDA": -1.66, "HSE06": -1.81}, "e15_C_per_m2": {"r²SCAN+rVV10": -0.28, "r²SCAN": -0.34, "PBEsol": -0.28, "LDA": -0.19, "HSE06": -0.37}, "e24_C_per_m2": {"r²SCAN+rVV10": 0.72, "r²SCAN": 0.72, "PBEsol": 0.76, "LDA": 0.76, "HSE06": 0.63}, "d33_pm_per_V": {"r²SCAN+rVV10": -2.6, "r²SCAN": -2.0, "PBEsol": -2.5, "LDA": -3.4, "HSE06": -1.8}, "d31_pm_per_V": {"r²SCAN+rVV10": -3.8, "r²SCAN": -5.7, "PBEsol": -3.8, "LDA": -1.8, "HSE06": -6.5}, "d32_pm_per_V": {"r²SCAN+rVV10": -2.6, "r²SCAN": -2.4, "PBEsol": -2.5, "LDA": -2.4, "HSE06": -2.0}, "d15_pm_per_V": {"r²SCAN+rVV10": -3.2, "r²SCAN": -4.3, "PBEsol": -3.5, "LDA": -2.2, "HSE06": -4.8}, "d24_pm_per_V": {"r²SCAN+rVV10": 8.3, "r²SCAN": 8.5, "PBEsol": 9.5, "LDA": 8.9, "HSE06": 7.1}, "d33f_pm_per_V": {"r²SCAN+rVV10": -4.58, "r²SCAN": -4.18, "PBEsol": -4.45, "LDA": -4.83, "HSE06": -3.89}, "C11_C22_C33_GPa": {"r²SCAN+rVV10": [357, 382, 369], "r²SCAN": [327, 380, 373], "PBEsol": [344, 368, 357], "LDA": [386, 387, 368], "HSE06": [320, 394, 387]}, "C23_C13_C12_GPa": {"r²SCAN+rVV10": [126, 103, 141], "r²SCAN": [125, 93, 127], "PBEsol": [125, 104, 139], "LDA": [133, 122, 161], "HSE06": [129, 89, 124]}, "C44_C55_C66_GPa": {"r²SCAN+rVV10": [86, 86, 123], "r²SCAN": [84, 79, 116], "PBEsol": [80, 80, 116], "LDA": [85, 89, 126], "HSE06": [88, 77, 117]}, "Hill_bulk_and_shear_moduli_GPa": {"r²SCAN+rVV10": [205, 106], "r²SCAN": [196, 103], "PBEsol": [200, 100], "LDA": [219, 107], "HSE06": [197, 104]}, "gap_eV": {"r²SCAN+rVV10": 4.17, "r²SCAN": 4.18, "PBEsol": 3.65, "LDA": 3.66, "HSE06": 5.34}, "lattice_constants_A": {"r²SCAN+rVV10": [5.268, 5.052, 5.08], "r²SCAN": [5.286, 5.063, 5.095], "PBEsol": [5.257, 5.044, 5.07], "LDA": [5.212, 5.009, 5.029], "HSE06": [5.271, 5.049, 5.081]}, "what_explains_them_in_r²SCAN+rVV10": {"volume_per_cation_site_A3": 33.8, "density_g_per_cm3": 6.402, "by_element": {"In": {"coordination": 6.5, "bond_A": 2.195, "bader_charge_e": 2.03, "mean_born_charge_e": 3.7, "shift_against_O_pm_per_MV_per_cm": 0.87, "shift_against_O_pm_per_percent_of_strain": -1.51}, "Zr": {"coordination": 6.7, "bond_A": 2.145, "bader_charge_e": 2.69, "mean_born_charge_e": 5.38, "shift_against_O_pm_per_MV_per_cm": 0.89, "shift_against_O_pm_per_percent_of_strain": -1.22}, "Ta": {"coordination": 6.6, "bond_A": 2.044, "bader_charge_e": 3.04, "mean_born_charge_e": 6.28, "shift_against_O_pm_per_MV_per_cm": 0.72, "shift_against_O_pm_per_percent_of_strain": -0.9}, "O": {"coordination": 3.4, "bond_A": 2.138, "bader_charge_e": -1.34, "mean_born_charge_e": -2.66}}, "largest_shear_stress_that_the_held_shape_leaves_GPa": 0.3, "anions'_mean_polar_shift_A": 0.286, "effective_polar_frequency_per_cm": 304, "ions'_part_of_the_permittivity_33": {"linear": 21.7, "between fields of ±1 MV/cm": 21.7}, "with_the_ions_clamped": {"e33_C_per_m2": 0.65, "C33_GPa": 423}, "ions'_part_of_e33_C_per_m2": {"linear": -2.34, "between strains of ±0.5%": -2.34}}}, "tetragonal (P4₂/nmc)": {"mean_static_permittivity": {"r²SCAN+rVV10": 57.4, "r²SCAN": 68.3, "PBEsol": 62.6, "LDA": 49.0, "HSE06": 64.6}, "static_permittivity's_principal_values": {"r²SCAN+rVV10": [18.1, 75.9, 78.1], "r²SCAN": [18.1, 91.0, 95.9], "PBEsol": [19.4, 81.9, 86.4], "LDA": [19.6, 62.0, 65.3], "HSE06": [18.2, 85.6, 90.1]}, "mean_optical_permittivity": {"r²SCAN+rVV10": 5.09, "r²SCAN": 5.06, "PBEsol": 5.57, "LDA": 5.58, "HSE06": 4.72}, "Hill_bulk_and_shear_moduli_GPa": {"r²SCAN+rVV10": [194, 66]}, "gap_eV": {"r²SCAN+rVV10": 4.36, "r²SCAN": 4.38, "PBEsol": 3.82, "LDA": 3.79, "HSE06": 5.54}, "lattice_constants_A": {"r²SCAN+rVV10": [5.22, 5.081, 5.079], "r²SCAN": [5.246, 5.092, 5.09], "PBEsol": [5.203, 5.071, 5.07], "LDA": [5.137, 5.033, 5.032], "HSE06": [5.226, 5.076, 5.074]}, "share_of_Hf_and_Zr_with_eight_bonds_of_those_that_vacancies_allow": {"r²SCAN+rVV10": 1.0, "r²SCAN": 1.0, "PBEsol": 1.0, "LDA": 1.0, "HSE06": 1.0}, "what_explains_them_in_r²SCAN+rVV10": {"volume_per_cation_site_A3": 33.68, "density_g_per_cm3": 6.424, "by_element": {"In": {"coordination": 5.8, "bond_A": 2.173, "bader_charge_e": 2.03, "mean_born_charge_e": 3.64, "shift_against_O_pm_per_MV_per_cm": 3.39}, "Zr": {"coordination": 6.5, "bond_A": 2.148, "bader_charge_e": 2.7, "mean_born_charge_e": 5.44, "shift_against_O_pm_per_MV_per_cm": 2.94}, "Ta": {"coordination": 5.6, "bond_A": 2.002, "bader_charge_e": 3.03, "mean_born_charge_e": 6.31, "shift_against_O_pm_per_MV_per_cm": 3.24}, "O": {"coordination": 3.2, "bond_A": 2.137, "bader_charge_e": -1.34, "mean_born_charge_e": -2.69}}, "largest_shear_stress_that_the_held_shape_leaves_GPa": 0.2, "anions'_mean_tetragonal_shift_along_a_b_c_A": [0.29, 0.03, 0.0], "effective_polar_frequency_per_cm": 189, "ions'_part_of_the_permittivity_33": {"linear": 72.8, "between fields of ±1 MV/cm": 72.6}}}, "monoclinic (P2₁/c)": {"mean_static_permittivity": {"r²SCAN+rVV10": 20.1, "r²SCAN": 20.5, "PBEsol": 21.0, "LDA": 19.8, "HSE06": 19.7}, "static_permittivity's_principal_values": {"r²SCAN+rVV10": [16.3, 21.2, 22.8], "r²SCAN": [16.7, 21.5, 23.1], "PBEsol": [17.1, 22.0, 23.9], "LDA": [16.1, 20.8, 22.6], "HSE06": [16.4, 20.5, 22.2]}, "mean_optical_permittivity": {"r²SCAN+rVV10": 4.91, "r²SCAN": 4.87, "PBEsol": 5.33, "LDA": 5.32, "HSE06": 4.53}, "Hill_bulk_and_shear_moduli_GPa": {"r²SCAN+rVV10": [166, 90]}, "gap_eV": {"r²SCAN+rVV10": 4.02, "r²SCAN": 4.0, "PBEsol": 3.46, "LDA": 3.48, "HSE06": 5.13}, "lattice_constants_A": {"r²SCAN+rVV10": [5.283, 5.12, 5.224], "r²SCAN": [5.327, 5.146, 5.215], "PBEsol": [5.292, 5.122, 5.205], "LDA": [5.234, 5.077, 5.175], "HSE06": [5.323, 5.143, 5.187]}, "what_explains_them_in_r²SCAN+rVV10": {"angles_deg": [90.0, 90.0, 99.0], "volume_per_cation_site_A3": 34.89, "density_g_per_cm3": 6.202, "by_element": {"In": {"coordination": 6.5, "bond_A": 2.192, "bader_charge_e": 2.03, "mean_born_charge_e": 3.71, "shift_against_O_pm_per_MV_per_cm": 0.57}, "Zr": {"coordination": 6.7, "bond_A": 2.141, "bader_charge_e": 2.68, "mean_born_charge_e": 5.3, "shift_against_O_pm_per_MV_per_cm": 0.58}, "Ta": {"coordination": 6.6, "bond_A": 2.046, "bader_charge_e": 3.04, "mean_born_charge_e": 6.33, "shift_against_O_pm_per_MV_per_cm": 0.63}, "O": {"coordination": 3.4, "bond_A": 2.136, "bader_charge_e": -1.33, "mean_born_charge_e": -2.63}}, "largest_shear_stress_that_the_held_shape_leaves_GPa": 0.2, "effective_polar_frequency_per_cm": 344, "ions'_part_of_the_permittivity_33": {"linear": 16.2, "between fields of ±1 MV/cm": 16.2}}}}, "changes": {"from": "ZrO2, stress-free", "the polar phase's mean static permittivity": {"r²SCAN+rVV10": 0.0, "r²SCAN": 0.1, "PBEsol": 0.0, "LDA": 0.0, "HSE06": 0.1, "methods_agree_on_the_sign": "too close to tell"}, "the polar phase's e33, in C/m²": {"r²SCAN+rVV10": -0.03, "r²SCAN": -0.08, "PBEsol": -0.03, "LDA": 0.01, "HSE06": -0.1, "methods_agree_on_the_sign": "too close to tell"}, "the polar phase's d33 with its plane clamped, in pm/V": {"r²SCAN+rVV10": -0.15, "r²SCAN": -0.28, "PBEsol": -0.16, "LDA": -0.07, "HSE06": -0.33, "methods_agree_on_the_sign": "yes"}, "the tetragonal phase's mean static permittivity": {"r²SCAN+rVV10": 8.7, "r²SCAN": 11.5, "PBEsol": 11.1, "LDA": 8.8, "HSE06": 12.3, "methods_agree_on_the_sign": "yes"}, "the monoclinic phase's mean static permittivity": {"r²SCAN+rVV10": 0.3, "r²SCAN": 0.4, "PBEsol": 0.4, "LDA": 0.3, "HSE06": 0.5, "methods_agree_on_the_sign": "yes"}}, "r²SCAN+rVV10_structure_of_the_polar_phase": {"cell_A": [[10.536, 0.0, 0.0], [0.0, 10.103, 0.0], [0.0, 0.0, 10.159]], "fractional_positions": {"In": "0.9841 0.9933 0.9963; 0.4819 0.4967 0.4963", "Zr": "0.9833 0.9912 0.5014; 0.0151 0.7590 0.7507; 0.0141 0.7606 0.2502; 0.9855 0.4910 0.9998; 0.9863 0.4919 0.5004; 0.0167 0.2570 0.7479; 0.0169 0.2570 0.2488; 0.7647 0.9904 0.7518; 0.7667 0.9912 0.2497; 0.7363 0.7593 0.0026; 0.7335 0.7580 0.5015; 0.7659 0.4927 0.2502; 0.7333 0.2566 0.0032; 0.7358 0.2586 0.4997; 0.4855 0.9910 0.9984; 0.4856 0.9925 0.5023; 0.5133 0.7556 0.7467; 0.5157 0.7602 0.2498; 0.4845 0.4917 0.0019; 0.5148 0.2605 0.7502; 0.2647 0.9901 0.7514; 0.2630 0.9911 0.2467; 0.2343 0.7574 0.9994; 0.2340 0.7593 0.4992; 0.2667 0.4902 0.7503; 0.2656 0.4918 0.2503; 0.2331 0.2555 0.0000; 0.2364 0.2588 0.5003", "Ta": "0.7670 0.4895 0.7509; 0.5157 0.2604 0.2531", "O": "0.8642 0.8497 0.8713; 0.8822 0.8553 0.6242; 0.8659 0.8568 0.3755; 0.8789 0.8521 0.1270; 0.9303 0.5832 0.8127; 0.8126 0.5866 0.5789; 0.9318 0.5915 0.3223; 0.8151 0.5873 0.0686; 0.8585 0.3593 0.8710; 0.8851 0.3584 0.6263; 0.8647 0.3579 0.3751; 0.8847 0.3563 0.1235; 0.9302 0.0919 0.8104; 0.8136 0.0900 0.5683; 0.9303 0.0929 0.3226; 0.8126 0.0921 0.0729; 0.6160 0.8855 0.8736; 0.6331 0.8969 0.6243; 0.6166 0.8973 0.3744; 0.6331 0.8958 0.1235; 0.6874 0.6470 0.8144; 0.5672 0.6666 0.5686; 0.6835 0.6598 0.3204; 0.5680 0.6595 0.0683; 0.6194 0.3986 0.8742; 0.6464 0.3926 0.6327; 0.6114 0.3886 0.3736; 0.6312 0.3906 0.1292; 0.6783 0.1553 0.8282; 0.5662 0.1628 0.5694; 0.6783 0.1656 0.3135; 0.5607 0.1630 0.0790; 0.3660 0.8550 0.8741; 0.3839 0.8576 0.6249; 0.3662 0.8620 0.3738; 0.3863 0.8550 0.1228; 0.4339 0.5901 0.8218; 0.3121 0.5946 0.5743; 0.4307 0.5930 0.3095; 0.3146 0.5848 0.0663; 0.3679 0.3553 0.8769; 0.3830 0.3542 0.6258; 0.3698 0.3488 0.3685; 0.3893 0.3495 0.1285; 0.4343 0.0896 0.8181; 0.3164 0.0889 0.5666; 0.4380 0.1001 0.3139; 0.3157 0.0858 0.0650; 0.1184 0.8923 0.8743; 0.1328 0.8937 0.6251; 0.1141 0.8958 0.3748; 0.1386 0.8870 0.1281; 0.1799 0.6570 0.8201; 0.0627 0.6622 0.5677; 0.1823 0.6595 0.3202; 0.0637 0.6586 0.0684; 0.1143 0.3917 0.8746; 0.1345 0.3951 0.6240; 0.1173 0.3940 0.3746; 0.1356 0.3948 0.1241; 0.1844 0.1604 0.8178; 0.0666 0.1614 0.5675; 0.1849 0.1591 0.3192; 0.0694 0.1624 0.0728"}}, "run_times": ["one phase's search with PET-MAD, and its r²SCAN+rVV10 relaxations in our DFT code, 6 runs (96 atoms): 192 to 537 s each on 8 vCPUs (AMD EPYC).", "r²SCAN+rVV10 relaxations and responses to fields and strains, for 3 phases, in our DFT code (96 atoms): 250 s on one H200.", "the phases relaxed again in r²SCAN, in our DFT code, with steps from PET-MAD (96 atoms): 179 s on 8 vCPUs (AMD EPYC).", "r²SCAN relaxations and responses to fields and strains, for 3 phases, in our DFT code (96 atoms): 109 s on one H200.", "the phases relaxed again in PBEsol, in our DFT code, with steps from PET-MAD (96 atoms): 112 s on 8 vCPUs (AMD EPYC).", "PBEsol relaxations and responses to fields and strains, for 3 phases, in our DFT code (96 atoms): 156 s on one H200.", "the phases relaxed again in LDA, in our DFT code, with steps from PET-MAD (96 atoms): 138 s on 8 vCPUs (AMD EPYC).", "LDA relaxations and responses to fields and strains, for 3 phases, in our DFT code (96 atoms): 99 s on one H200.", "HSE06 relaxations and responses to fields and strains, for 3 phases, in our DFT code (96 atoms): 377 s on one H200."]}